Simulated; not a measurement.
{"formula": "NaCa2PuO6", "space_group": "P2_1/c", "property": "orbital make-up of the electronic states", "method": {"name": "r²SCAN+U (U = 1 eV on Pu), with Löwdin's projections of the states", "program": "dft", "known_error": "We haven't tested it with a U on an f shell, and without a U another choice of orbitals often changes a share by 10 to 60% of itself, and typically moves a centre by 0.1 eV, or by 0.3 for an early metal's d and 0.7 for a metal's p."}, "notes": ["The DFT code projects the states on free atoms' orbitals, made orthogonal by Löwdin's method, and our own script averages over energy, so counts and shares are approximate.", "A shell's centre is the mean energy of the middle 80% of its filled states, over all its element's atoms, and its marks are the means around their 10% and 90% points. Its count includes its share of the bonds, so a formally empty shell has one too.", "What a shell has below the lowest energy that is counted, as in the 2s bands of N, O and F, is left out, so its count can be short.", "Energies are from the valence-band top, and states are counted down to −12 eV. A shell may have gaps between its marks, so its centre is a mean and needn't be a level. Weight in a distant band can pull a mark far out, and the centre too.", "The U lowers the filled states of the shell that it acts on and raises the empty ones, so these figures depend on its size.", "In reality the 5f states of Pu are much changed by spin–orbit coupling and by correlation, which are left out, so their figures are only a rough guide.", "The shares of the highest filled and the lowest empty state are means over any states that are degenerate with them. Those within 0.3 eV can differ, since a flatter band nearby can outweigh that state.", "The rest of the states lies in shells that aren't named, such as most elements' outer s, or in no orbital, as between the atoms. Most metals' empty p shells aren't projected on, so their neighbours' counts and shares take in part of that weight.", "The empty d shell of Ca is projected on for the shares, and not for the counts.", "The d shells of Ca and Pu are wide enough to take in part of the neighbours' states, so their weight in the filled states can be too high.", "The remaining notes are on the crystal's structure and ground state.", "With spin–orbit coupling a gap in r²SCAN+U is usually too narrow, so it needn't be nearer the real one than the gap without.", "r²SCAN+U can choose the wrong magnetic order, or give one to a crystal that really has none."], "caution": "The crystal's structure or ground state is in some doubt; see the notes after the results.", "values": {"filled_shells": {"Pu 6d": {"electrons_per_atom": 1.7, "centre_eV": -3.22, "lower_mark_eV": -3.7, "upper_mark_eV": -2.5}, "Pu 5f": {"electrons_per_atom": 4.7, "centre_eV": -1.78, "lower_mark_eV": -2.8, "upper_mark_eV": -0.7}, "O 2p": {"electrons_per_atom": 4.8, "centre_eV": -1.87, "lower_mark_eV": -3.4, "upper_mark_eV": -0.4}}, "shares_within_0.3_eV_of_the_valence_band_top_percent": {"O 2p": 82, "Pu 5f": 9, "Ca 3d": 2, "the rest": 7}, "shares_within_0.3_eV_of_the_conduction_band_bottom_percent": {"Pu 5f": 78, "O 2p": 18, "Ca 3d": 2, "the rest": 2}, "shares_of_the_highest_filled_state_percent": {"O 2p": 79, "Pu 5f": 11, "Ca 3d": 3, "the rest": 8}, "shares_of_the_lowest_empty_state_percent": {"Pu 5f": 80, "O 2p": 14, "Ca 3d": 2, "the rest": 3}, "other_spins_edge_below_the_valence_band_top_eV": 0.09, "other_spins_edge_above_the_conduction_band_bottom_eV": 0.21, "top_and_bottom_have_opposite_spins": true}, "structure": {"cell": {"a": 5.632, "b": 5.889, "c": 9.784, "beta": 123.06}, "sites": [["Na", "2a", 0, 0, 0], ["Ca", "4e", 0.2127, 0.059, 0.7371], ["Pu", "2d", 0.5, 0, 0.5], ["O", "4e", 0.1656, 0.1801, 0.4508], ["O", "4e", 0.2385, 0.7288, 0.4101], ["O", "4e", 0.4134, 0.075, 0.2783]], "relaxed_in": "r²SCAN+U (U = 1 eV on Pu)", "starting_structure": "a calculated one from the Alexandria database"}, "ground_state": {"method": "r²SCAN+U", "program": "dft", "energy_above_hull_meV_per_atom": 0, "magnetic_order": "ferromagnetic", "kind_of_order_is_decided_in_this_method": false}, "notes_on_the_results": {"notes": ["The remaining notes are on the crystal's structure and ground state.", "The ground state's moments on plutonium are the spins alone, without the orbital moments that spin–orbit coupling brings. The real moments on plutonium, and their order, may be quite different, or they may vanish.", "The magnetic order is undecided, since the lowest states are too close to rank with confidence.", "The gap depends on the order: in r²SCAN+U and on the same k-points, another state, with opposed spins and no net moment, has a gap that is 0.08 eV wider.", "The electrons with a U may settle in several states, and this is the lowest that a search found in this cell."]}, "run_times": {"this_property": ["r²SCAN+U single point with density of states, 2 runs (20 atoms, 75 k-points, 700-point k-mesh for the density of states, spin-polarised): 1.8 to 3.2 min each on 16 vCPUs (Intel Xeon).", "Of these, the runs added for the analysis of the shells (methods run: r²SCAN+U) used 29 vCPU-minutes.", "Of these, the runs added for the analysis of the band edges (methods run: r²SCAN+U) used 51 vCPU-minutes.", "A calculation may also rest on runs that weren't added for it."]}}